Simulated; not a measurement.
{"formula": "MgHg2Te3", "space_group": "Cc", "property": "Bader charges", "method": {"name": "r²SCAN+rVV10, with Bader's analysis of the density", "program": "our DFT code", "known_error": "In our tests on over 100 crystals, our DFT code's and VASP's mean charges of an element differed by 0.01 e in the median, and by about 0.3 e at most, in perchlorates, where our DFT code's match a calculation with all the electrons."}, "notes": ["Sites are numbered by element in the order of the structure's list, and are given only where an element's atoms differ by 0.05 e or more.", "A Bader charge is not an oxidation state: in a salt it's usually smaller, and in an alloy it also counts how the atoms share the space.", "Our own script averages the atoms' charges, and gives any maximum of the density on a bond between two like atoms of a non-metal or metalloid to those atoms.", "The values leave out spin–orbit coupling.", "The remaining notes are on the crystal's structure and ground state.", "The ground state's two gaps alone don't show whether spin–orbit coupling has inverted the bands.", "Without spin–orbit coupling, a narrow gap in r²SCAN+rVV10 of a compound of Sb, Te, Hg or Tl can be too wide as well as too narrow.", "With spin–orbit coupling a gap in r²SCAN+rVV10 is usually too narrow, unless the bands are inverted, so it needn't be nearer the real one than the gap without."], "values": {"mean_charges_e": {"Mg": 1.6, "Hg": 0.19, "Te": -0.66}, "charges_of_unlike_sites_e": {"Te1": -0.53, "Te2": -0.54, "Te3": -0.9}, "mean_basin_volumes_Å3": {"Mg": 7.7, "Hg": 29.8, "Te": 46.1}}, "structure": {"cell": {"a": 7.952, "b": 13.766, "c": 7.975, "beta": 109.62}, "sites": [["Mg", "4a", 0, 0.0834, 0], ["Hg", "4a", 0.0018, 0.4177, 1.0023], ["Hg", "4a", 0.0038, 0.2487, 0.5044], ["Te", "4a", 0.3724, 0.0844, 0.1258], ["Te", "4a", 0.3805, 0.2517, 0.6277], ["Te", "4a", 0.3799, 0.4198, 0.1303]], "relaxed_in": "r²SCAN+rVV10", "starting_structure": "a calculated one from the Open Quantum Materials Database"}, "ground_state": {"method": "r²SCAN+rVV10", "program": "our DFT code", "energy_above_hull_meV_per_atom": 13, "magnetic_order": "none"}, "run_times": {"this_property": ["Our DFT code, r²SCAN+rVV10 single point with Bader charges (12 atoms, 96 k-points): 25 s on 16 vCPUs (AMD EPYC)."]}}